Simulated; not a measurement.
{"formula": "CuGaSiSe4", "space_group": "I-4", "property": "band gap's change with temperature", "method": {"name": "the non-adiabatic theory of Allen, Heine and Cardona, with r²SCAN's electrons and harmonic phonons from displaced atoms in a supercell, and a learned potential's thermal expansion", "program": "VASP 6.6.1, with our DFT code for the Born charges, the electronic permittivity and the expansion's effect on the gap; UPET 0.3.1 for the learned potentials; phonopy 4.13.0 to test the phonons; and our own scripts for the force constants, the longest polar waves, Fröhlich's estimate and the expansion", "known_error": "In our tests on tetrahedral group IV, III–V and II–VI semiconductors, 12 slopes near 300 K were typically 12% off measurement, mostly too gentle, and 15 zero-point shifts 40% off (most against the values in Miglio et al., arXiv:2011.12765), mostly too large in size, but other crystals may err far more: in LiH the method missed nearly all of the gap's measured fall from 0 to 300 K."}, "notes": ["Each shift, and each change of the cell, is from the static crystal, whose atoms are at rest. A band edge's shift is positive upward in energy. The edges' wave vectors are the ground state's, and a real or warm crystal may order its valleys otherwise. Excitons, spin–orbit coupling and the phonons' anharmonicity are left out.", "The thermal expansion is by the quasi-harmonic approximation to first order, in the learned potential PET-OMAD, on a structure that the potential relaxed and DFT didn't. Its strains are put on the cell that is given, and DFT gives their effect on the gap.", "Such potentials' expansions are typically 10 to 20% off measurement, and sometimes far more, and they often err on which axis expands more.", "The phonons were calculated in one supercell, of 56 atoms and with one wave vector for its electrons, and interpolated to a mesh of 20×20×20, with a correction for longer polar waves.", "The interpolation has the atoms' dipoles but not their quadrupoles, which overstates the piezoelectric coupling to sound, and can steepen the gap's fall by a few hundredths of a meV/K.", "The real gap of some compounds of Cu widens with warming. If this is such a crystal, even the slope's sign may be wrong. After our tests, and with our DFT code, this method gave PbTe +0.03 meV/K in all and −0.08 at a fixed lattice, against a measured +0.3 to +0.5 (quoted in arXiv:1809.02643).", "Fröhlich's binding, αħω, is what the field of the polar phonons alone would give a carrier at its band edge, and is only for comparison. Its mass is the square of the mean of √m over directions and over the edge's bands, a polar phonon's energy from the edge.", "The gap at 300 K is the ground state's gap plus the shift, so it has that gap's error.", "The remaining notes are on the crystal's structure and ground state.", "r²SCAN puts Cu's and Ag's filled d levels too high, so such a compound's gap is typically 0.6 to 1.1 eV too narrow, and can close."], "caution": "Some of these results are doubtful; see the notes after them.", "structure": {"cell": {"a": 5.63, "c": 10.279}, "sites": [["Cu", "2a", 0, 0, 0], ["Ga", "2b", 0, 0, 0.5], ["Si", "2c", 0, 0.5, 0.25], ["Se", "8g", 0.2454, 0.2527, 0.1344]], "relaxed_in": "r²SCAN", "starting_structure": "a calculated one, made by putting other elements into a structure from the Materials Project or the Crystallography Open Database and relaxing it with the learned potential PET-OMat"}, "values": {"slope_at_300_K_meV_per_K": -0.62, "zero_point_shift_meV": -94, "shift_at_300_K_meV": -227, "change_from_0_to_300_K_meV": -133, "band_gap_at_300_K_in_r²SCAN_eV": 1.65, "by_vibrations_at_a_fixed_lattice": {"slope_at_300_K_meV_per_K": -0.51, "zero_point_shift_meV": -75, "shift_at_300_K_meV": -186}, "by_thermal_expansion": {"slope_at_300_K_meV_per_K": -0.12, "zero_point_shift_meV": -19, "shift_at_300_K_meV": -41}, "valence_edge_at_a_fixed_lattice": {"at": "Γ", "slope_at_300_K_meV_per_K": 0.16, "zero_point_shift_meV": 32, "shift_at_300_K_meV": 64}, "conduction_edge_at_a_fixed_lattice": {"at": "Γ", "slope_at_300_K_meV_per_K": -0.35, "zero_point_shift_meV": -43, "shift_at_300_K_meV": -122}, "frohlich_coupling": {"hole": 0.58, "electron": 0.33}, "frohlich_binding_meV": {"hole": 18, "electron": 10}, "frohlich_mass_m_e": {"hole": 0.75, "electron": 0.23}, "mean_electronic_permittivity": 7.5, "mean_static_permittivity": 9.7, "mean_polar_phonon_meV": 32, "mean_phonon_meV": 22, "rms_displacement_along_one_axis_pm": {"Si": {"0 K": 4.9, "300 K": 9.4}, "Cu": {"0 K": 5.3, "300 K": 12.8}, "Ga": {"0 K": 4.4, "300 K": 9.9}, "Se": {"0 K": 4.3, "300 K": 9.9}}, "volume_change_in_a_learned_potential_percent": {"0 K": 0.46, "300 K": 1.04}, "axes_change_at_300_K_in_a_learned_potential_percent": {"a": 0.46, "c": 0.13}}, "ground_state": {"method": "r²SCAN", "program": "our DFT code", "energy_above_hull_meV_per_atom": 8, "band_gap_eV": 1.88, "magnetic_order": "none"}, "notes_on_the_results": {"notes": ["A second learned potential, PET-MAD, gives its own expansion, likewise of a structure that it relaxed, which moves the gap by −20 meV at 0 K and −45 meV at 300 K, with a slope of −0.127 meV/K.", "Halving that mesh moves the shifts at 0 and 300 K by 4 and 1 meV, and the slope by 0.02 meV/K.", "Another valley lies close to the valence edge, and may shift differently.", "In VASP's runs for the vibrations, the gap between the wave vectors of the ground state's edges is 1.87 eV before any shift."]}, "run_times": {"this_property": ["Our DFT code, r²SCAN single point, 8 runs (7 atoms): from 10 s (5×5×5 k-mesh) to 23 s (245 k-points) on 4 vCPUs (Intel Xeon), summing to 2.5 min.", "Our DFT code, r²SCAN DFPT permittivity and Born charges with their ground state (7 atoms, 5×5×5 k-mesh, further k-points of its own for the field's response): 24 s on 16 vCPUs (AMD EPYC).", "The learned potential PET-OMAD, relaxation, and quasi-harmonic phonons in supercells (7-atom unit cell): 2.0 min on 4 vCPUs (AMD EPYC).", "Our DFT code, r²SCAN single point with band energies, 10 runs (7 atoms, 4×4×4 k-mesh): from 6 s (bands at 10 k-points) to 21 s (bands at 44 k-points) on 4 vCPUs, summing to 2.5 min.", "The learned potential PET-MAD, relaxation, and quasi-harmonic phonons in supercells (7-atom unit cell): 1.8 min on 4 vCPUs (AMD EPYC)."]}}